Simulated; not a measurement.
{"formula": "CoNb4Se8", "space_group": "P6_3/mmc", "property": "magnetic ground state among collinear orders", "method": {"name": "r²SCAN", "program": "dft", "known_error": "On metals of V to Ni other than oxides and halides in our tests, it told rightly whether a magnet has a net moment or is an antiferromagnet in 82 of 96, made strong magnets' net moments 14% too large on average, and gave moments to 13 of 22 that have no magnetic order. Its competing phases and elements may have used any of our builds. Put on one zero, their energies agreed within 0.13 meV per atom in nine of ten, but about one magnetic run in fifty ended in another state."}, "notes": ["The moments are spins alone, and a site's is that within a sphere whose radius is about 0.4 of its atom's shortest bond.", "Plain r²SCAN's moments in the antiferromagnetic metals that we tested were about right where the measured ones are large, but 1 to 2 μB too high where those are about 2 μB or less. Plain r²SCAN also gives moments, small or large, to many metals that have no magnetic order.", "Without a U, r²SCAN can turn an insulating sulfide or selenide with moments into a metal, as r²SCAN did GaV₄S₈ in our tests, though most such metals had no gap in HSE06 either."], "caution": "Some of these results are doubtful; see the notes after them.", "structure": {"cell": {"a": 6.977, "c": 12.615}, "sites": [["Co", "2a", 0, 0, 0], ["Nb", "2b", 0, 0, 0.25], ["Nb", "6h", 0.4901, 0.9802, 0.25], ["Se", "4f", "1/3", "2/3", 0.1127], ["Se", "12k", 0.1678, 0.3356, 0.6205]], "relaxed_in": "r²SCAN", "starting_structure": "a calculated one from the Materials Project"}, "values": {"magnetic_order": "antiferromagnetic", "kind_of_order_is_decided_in_this_method": true, "net_moment_μB_per_formula_unit": 0.0, "site_moments_μB": {"Co": [2.09, -2.09]}, "list_of_orders": [{"order": "the ground state's order (spins opposed in all of the Co–Co pairs at 6.32 Å and none at 6.98 Å)", "energy_meV_per_magnetic_atom": -30}, {"order": "spins opposed in half of the Co–Co pairs at 6.32 Å and none at 6.98 Å", "energy_meV_per_magnetic_atom": -15.4}, {"order": "spins opposed in all of the Co–Co pairs at 6.32 Å and 2/3 at 6.98 Å", "energy_meV_per_magnetic_atom": -5.4}, {"order": "parallel spins", "energy_meV_per_magnetic_atom": 0}]}, "ground_state": {"method": "r²SCAN", "program": "dft", "energy_above_hull_meV_per_atom": 0}, "notes_on_the_results": {"notes": ["By their coarse meshes of k-points, the list's energies can be several meV off.", "Spins are opposed in all of the Co–Co pairs at 6.31 Å and in none at 6.98 Å. The spins form alternating (001) layers, 6.3 Å apart. With its spins parallel, the net moment is 2.14 μB per formula unit, which counts the spin outside the spheres too.", "This is the lowest state found from nine collinear starts. The list's distances and energies, per Co, are from rougher runs with fewer k-points, on the structure relaxed from parallel spins. With the two compared states relaxed and with the full k-points, this state lies 32 meV per Co below parallel spins. The list leaves out further states, from +4.3 up."]}}